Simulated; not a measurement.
{"formula": "K4AcPu3O12", "space_group": "I4/mmm", "property": "refractive index and optical absorption", "method": {"name": "r²SCAN by independent particles, moved to HSE06's gap, without excitons, local fields, phonons or spin–orbit coupling", "program": "dft", "known_error": "In our test on PbTe, whose gap spin–orbit coupling nearly closes, this method falsely made it a solar cell of 28% efficiency."}, "notes": ["Spin–orbit coupling, which is left out, splits a partly filled f shell, and may change the gap and this spectrum markedly.", "The onsets share the error of HSE06's gap. We have no test on such magnets, and in our tests on four magnetic dioxides of actinides HSE06 missed the measured gap by 0.3 eV on average.", "Coordinates of k are in the reciprocal axes of the conventional cell.", "The remaining notes are on the crystal's structure and ground state.", "A partly filled 5f shell has several states in r²SCAN, and a calculation can end in one that is up to 0.1 eV per atom above the lowest, with another gap and another ranking of the magnetic orders. An order of the 5f electrons can distort a crystal far more here than it really does: in our tests it strained a cubic one by 3.5%.", "r²SCAN puts the filled 5f levels of plutonium too high and the empty ones too low, so the real gap may be much wider than r²SCAN's, as it was by 1.5 to 2 eV in our tests of three dioxides.", "The ground state's two gaps alone don't show whether spin–orbit coupling has inverted the bands.", "With spin–orbit coupling a gap in r²SCAN is usually too narrow, unless the bands are inverted, so it needn't be nearer the real one than the gap without.", "r²SCAN can choose the wrong magnetic order, or give one to a crystal that really has none."], "caution": "Some of these results are doubtful; see the notes after them.", "structure": {"cell": {"a": 8.734, "c": 8.726}, "sites": [["K", "8f", 0.25, 0.25, 0.25], ["Ac", "2a", 0, 0, 0], ["Pu", "2b", 0, 0, 0.5], ["Pu", "4c", 0, 0.5, 0], ["O", "4d", 0, 0.5, 0.25], ["O", "4e", 0, 0, 0.2741], ["O", "8i", 0.2768, 0, 0], ["O", "8j", 0.2676, 0.5, 0]], "relaxed_in": "r²SCAN", "starting_structure": "a calculated one from the Alexandria database"}, "values": {"refractive_index_at_long_wavelengths": 2.09, "electronic_permittivity": 4.37, "refractive_index_at_589_nm": 2.23, "refractive_index_at_589_nm_by_polarisation": {"across c": 2.23, "along c": 2.24}, "birefringence_at_long_wavelengths": 0.033, "birefringence_at_589_nm": 0.006, "abbe_number": null, "onset_of_direct_absorption_at_1_per_μm_eV": 2.61, "onset_above_band_gap_eV": 0.48, "onset_of_direct_absorption_at_10_per_μm_eV": 2.72, "direct_absorption_at_589_nm_per_μm": 0, "efficiency_of_an_ideal_solar_cell_0.5_μm_thick_by_direct_absorption_percent": 8.2}, "ground_state": {"method": "r²SCAN", "program": "dft", "energy_above_hull_meV_per_atom": 45, "magnetic_order": "ferrimagnetic"}, "notes_on_the_results": {"notes": ["Spin–orbit coupling takes much of r²SCAN's gap, so this spectrum, which lacks it, may be far from the real one.", "Every transition is moved up by 1.98 eV, which makes the least direct gap 2.61 eV, as in HSE06. The band gap in HSE06 is 2.13 eV, and without phonons nothing is absorbed between the two. The calculated cell is nearly 4 copies of a smaller one, whose bands it folds together, so the least direct gap here may be an indirect gap of that smaller cell.", "The transition across r²SCAN's least direct gap, at the zone-boundary point k = (0.5, 0.5, 0) in this cell's folded zone, is weak: its Kane energy 2|p|²/m is 0.09 eV, as a mean over polarisations (0.13 across c and 0.00 along c). No transition at that point up to 3.0 eV higher has a mean Kane energy of 1 eV.", "Some polarisation reaches 1 per μm at 2.61 eV, and at 2.80 eV all of them do, a spread of 0.19 eV. By axis, it is first reached at 2.61 eV across c and 2.80 eV along c.", "Up to 10 eV, the mean ε₂, smoothed by 0.1 eV, has peaks of 2.5 at 3.2 eV, 3.2 at 4.6 eV and 5.6 at 7.4 eV.", "The mean index rises by 0.2599 from 656 to 486 nm, for an Abbe number of 4.7, which doesn't count, since the crystal absorbs at or near those wavelengths.", "Sunlight (AM1.5G) offers 12.0 mA/cm² above the band gap of 2.13 eV, of which a film 500 nm thick on a mirror, with no reflection at its front, absorbs 4.9 by direct transitions. With only the radiative loss of a perfect absorber with that gap, a film's efficiency would be 8.2%. That is as uncertain as the absorption near the edge.", "The shift exceeds the gap that it corrects, so the strength of the absorption near the edge is uncertain. Where that absorption is strong, the index is uncertain too, even at long wavelengths. In a magnet one shift for all transitions is crude, and those within an ion's own shell, which colour many such crystals, are missing. With Pu, spin–orbit coupling could lower the edge by anything from almost nothing to about 1.2 eV, and no value from this spectrum is corrected for that. If p, d or f levels of Pu form a band edge, spin–orbit coupling mixes them, which can brighten a weak or forbidden transition, though not one that parity forbids, and can shrink the spread between polarisations. r²SCAN misplaces the f levels of Pu, so the transitions from or to them are unreliable.", "The remaining notes are on the crystal's structure and ground state.", "The crystal's relaxation began in space group Im-3m with 20 atoms in the primitive cell, and didn't keep that symmetry.", "The ground state's moments on plutonium are the spins alone, without the orbital moments that spin–orbit coupling brings. The real moments on plutonium, and their order, may be quite different, or they may vanish."]}, "run_times": {"this_property": ["HSE06 single point with band energies, 2 runs (20 atoms, 3×3×3 k-mesh, bands at 4 k-points, spin-polarised): 2.4 to 3.2 min each on 32 vCPUs (AMD EPYC).", "PBEsol+U single point, 2 runs (20 atoms, 2×2×2 k-mesh, spin-polarised): 10 to 11 s each on 4 vCPUs (AMD EPYC).", "PBEsol+U search for the lowest filling of the orbitals (20 atoms, 2×2×2 k-mesh, spin-polarised, light settings): 58 s on 4 vCPUs (AMD EPYC).", "r²SCAN single point with independent-particle optics, 2 runs (20 atoms, 108 k-points, spin-polarised): 45 s (1 k-point for the optics, 75 empty bands) and 3.4 min (116 empty bands, k·p interpolation between the k-points) on 16 vCPUs.", "Together these used 4.2 vCPU-hours."]}}